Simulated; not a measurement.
{"formula": "LaYB12", "space_group": "Fm-3m", "property": "electric field gradients and quadrupole couplings", "method": {"name": "r²SCAN", "program": "dft", "known_error": "In our tests on 74 crystals, 83 quadrupole couplings of various elements lay typically 10% from the measured ones, and within 25% four times in five, though small ones can be far off."}, "notes": ["The gradients are for atoms at rest. Vzz is the tensor's principal value of largest size. A coupling is the size of eQVzz/h, for the isotope's tabulated quadrupole moment Q (Stone, IAEA, INDC(NDS)-0833, 2021)."], "values": {"sites": {"La": {"Vzz_1e21_V_per_m2": 0.0}, "Y": {"Vzz_1e21_V_per_m2": 0.0}, "B": {"Vzz_1e21_V_per_m2": -1.1, "asymmetry": 0.06, "Vzz_axis": "along ⟨100⟩ (towards a neighbouring B)", "isotope": "11B", "quadrupole_coupling_size_MHz": 1.08, "highest_NQR_line_MHz": 0.539}}}, "structure": {"cell": {"a": 8.244}, "sites": [["La", "4a", 0, 0, 0], ["Y", "4b", 0.5, 0.5, 0.5], ["B", "48g", 0.0997, 0.25, 0.25]], "relaxed_in": "r²SCAN", "starting_structure": "a guess, made by putting other elements into another crystal's structure, and relaxing or resizing it with learned potentials"}, "ground_state": {"method": "r²SCAN", "program": "dft", "energy_above_hull_meV_per_atom": 10, "magnetic_order": "none"}, "notes_on_the_results": {"notes": ["Among the atoms of B, Vzz lies along 3 different directions.", "By Löwdin's projections, B's p orbital along the axis of Vzz holds 0.92 electrons, and the two across it 0.79 each on average. These counts move charge from anions to cations, so they compare only between sites with like neighbours, and to about 0.03 electron. In our tests an imbalance of under 0.2 electron followed the gradient poorly."]}, "run_times": {"this_property": ["r²SCAN single point with electric field gradients, 2 runs (14 atoms): 7 s (9×9×9 k-mesh) and 9 s (11×11×11 k-mesh) on 4 vCPUs (AMD EPYC).", "r²SCAN single point (14 atoms, 9×9×9 k-mesh): 8 s on 4 vCPUs (AMD EPYC).", "Together these used 96 vCPU-seconds."]}}